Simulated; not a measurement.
{"formula": "C6H9NO4", "space_group": "P2_12_12_1", "property": "spin–orbit splittings at the band edges", "method": {"name": "r²SCAN with spin–orbit coupling", "program": "dft", "known_error": "In our tests on 11 semiconductors with no atom heavier than tellurium, r²SCAN's split-off energies were typically 5% under the measured ones (in Carrier and Wei, arXiv:cond-mat/0403409), while its gaps are usually too narrow, and its spin splittings have had only one test against measurement (Sakano et al., arXiv:1205.3005)."}, "notes": ["The bands, and so the gap, were made self-consistent with spin–orbit coupling, with no atom moved.", "Coordinates of k are in the reciprocal axes of the conventional cell.", "The remaining notes are on the crystal's structure and ground state.", "In a crystal of molecules, the gap in r²SCAN+rVV10 was typically 35 to 45% narrower than by G₀W₀ in our tests."], "values": {"r²SCAN_gap_without_the_coupling_eV": 4.85, "r²SCAN_gap_with_the_coupling_eV": 4.85, "valence_top_at": "Γ", "conduction_bottom_at": "zone-boundary point k = (0.5, 0, 0)", "valence_spin_splitting_meV": 0, "valence_spin_splitting_coefficient_α_eV_Å": "under 0.05", "conduction_spin_splitting_meV": 0}, "structure": {"cell": {"a": 5.898, "b": 10.435, "c": 10.351}, "sites": [["C", "4a", 0.0095, 0.0499, 0.1885], ["C", "4a", 0.0285, 0.4271, 0.3905], ["C", "4a", 0.0958, 0.4692, 0.5282], ["C", "4a", 0.1677, 0.4792, 0.9969], ["C", "4a", 0.1826, 0.3524, 0.9267], ["C", "4a", 0.2452, 0.3583, 0.3487], ["H", "4a", 0.0181, 0.3311, 0.883], ["H", "4a", 0.0553, 0.471, 0.0799], ["H", "4a", 0.1467, 0.0236, 0.855], ["H", "4a", 0.1073, 0.384, 0.5898], ["H", "4a", 0.1311, 0.7195, 0.265], ["H", "4a", 0.2222, 0.2751, 0.9944], ["H", "4a", 0.2014, 0.1137, 0.6079], ["H", "4a", 0.2232, 0.6405, 0.7446], ["H", "4a", 0.2369, 0.2594, 0.3828], ["O", "4a", 0.0453, 0.0636, 0.9186], ["O", "4a", 0.0739, 0.5744, 0.9123], ["O", "4a", 0.1529, 0.8419, 0.1203], ["O", "4a", 0.1718, 0.0611, 0.2636], ["N", "4a", 0.1448, 0.6428, 0.3258]], "relaxed_in": "r²SCAN+rVV10", "starting_structure": "a measured one from the Crystallography Open Database"}, "ground_state": {"method": "r²SCAN+rVV10", "program": "dft", "energy_above_hull_meV_per_atom": 221, "magnetic_order": "none"}, "notes_on_the_results": {"notes": ["Without the coupling, neither edge is a threefold level that lies clear of the other bands, so no split-off energy is given.", "Spins at the valence edge: the band's two branches lie within 1 meV of each other. Near Γ they have no splitting that is linear in k, or one with a coefficient under 0.05 eV Å.", "Spins at the conduction edge: the band's two branches lie within 1 meV of each other. At the zone-boundary point k = (0.5, 0, 0) the level is fourfold, or nearly, so no one linear coefficient describes it.", "The remaining notes are on the crystal's structure and ground state.", "Its volume ends 6% smaller than in the measured structure from which it began. The calculation leaves out thermal and zero-point expansion."]}, "run_times": {"this_property": ["r²SCAN single point, 2 runs (80 atoms): 13 s (16 k-points) and 25 s (60 k-points) on 16 vCPUs.", "r²SCAN single point with band energies, 2 runs (80 atoms, 16 k-points): 23 s (bands at 25 k-points) and 43 s (bands at 54 k-points) on 16 vCPUs (AMD EPYC).", "r²SCAN+SOC single point with band energies (80 atoms, 16 k-points, with a search for the band edges over many further k-points): 3.2 min on 16 vCPUs (AMD EPYC).", "Together these used 79 vCPU-minutes."]}}